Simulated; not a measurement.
{"formula": "Pb2HgNpO8", "space_group": "Cmmm", "property": "magnetic ground state among collinear orders", "method": {"name": "r²SCAN", "program": "dft", "known_error": "On compounds of Ce, Yb and the actinides in our tests, it told rightly whether a magnet has a net moment or is an antiferromagnet in 29 of 41, and gave moments to 30 of 43 that have no magnetic order."}, "notes": ["The moments are spins alone, and a site's is that within a sphere whose radius is about 0.4 of its atom's shortest bond.", "A label such as O3 counts that element's sites, in the structure's order.", "The values with spin–orbit coupling rest on a further run, with no atom moved and the spins started along c. All the others leave it out. A small change in an actinide's spin doesn't show that the coupling matters little.", "A partly filled 5f shell has several states in r²SCAN, and a calculation can end in one that is up to 0.1 eV per atom above the lowest, with another gap and another ranking of the magnetic orders.", "The moments on neptunium are the spins alone, without the orbital moment, which opposes the spin and is usually as large or larger. The real moments on neptunium, and their order, may be quite different, or they may vanish.", "r²SCAN puts the filled 5f levels of neptunium too high and the empty ones too low, so the real gap may be much wider than r²SCAN's, as it was by 1.5 to 2 eV in our tests of three dioxides.", "With spin–orbit coupling a gap in r²SCAN is usually too narrow, so it needn't be nearer the real one than the gap without."], "caution": "Some of these results are doubtful; see the notes after them.", "values": {"magnetic_order": "antiferromagnetic", "kind_of_order_is_decided_in_this_method": false, "net_moment_μB_per_formula_unit": 0.0, "site_moments_μB": {"Np": [1.0, -1.0], "O3": [0.04, -0.04]}, "with_spin_orbit": {"sizes_of_spin_moments_μB": {"Np": 0.92}}, "without_it_on_the_same_k_points": {"sizes_of_spin_moments_μB": {"Np": 1.0}}, "list_of_orders": [{"order": "the ground state's order (spins opposed in half of the Np–Np pairs at 5.09 Å and none at 6.74 Å)", "energy_meV_per_magnetic_atom": -0.6}, {"order": "spins opposed in all of the Np–Np pairs at 5.09 Å and all at 6.74 Å", "energy_meV_per_magnetic_atom": -0.1}, {"order": "spins opposed in all of the Np–Np pairs at 5.09 Å and none at 6.74 Å", "energy_meV_per_magnetic_atom": -0.1}, {"order": "spins opposed in none of the Np–Np pairs at 5.09 Å and all at 6.74 Å", "energy_meV_per_magnetic_atom": -0.1}, {"order": "parallel spins", "energy_meV_per_magnetic_atom": 0}]}, "structure": {"cell": {"a": 7.173, "b": 7.235, "c": 6.738}, "sites": [["Pb", "4k", 0, 0, 0.2489], ["Hg", "2b", 0.5, 0, 0], ["Np", "2c", 0.5, 0, 0.5], ["O", "4g", 0.1901, 0, 0], ["O", "4h", 0.1944, 0, 0.5], ["O", "8n", 0, 0.3043, 0.2882]], "relaxed_in": "r²SCAN", "starting_structure": "a calculated one from the Alexandria database"}, "ground_state": {"method": "r²SCAN", "program": "dft", "energy_above_hull_meV_per_atom": 73}, "notes_on_the_results": {"notes": ["By their coarse meshes of k-points, the list's energies can be several meV off.", "The lowest orders that were compared lie within 1 meV per magnetic atom of each other, so in this method the crystal would order only below about 10 K, if at all, unless other pairs of spins couple more strongly.", "The magnetic order is undecided, since the lowest states are too close to rank with confidence. One of them has a net moment of 1.0 μB per formula unit, and the values are for another. Spins are opposed in half of the Np–Np pairs at 5.09 Å and in none at 6.74 Å. The spins form alternating (110) layers, 5.1 Å apart.", "This is the lowest state found from seven collinear starts. The list's distances and energies, per Np, are from rougher runs with fewer k-points, on one structure close to the final one. With the two compared states relaxed and with the full k-points, this state lies 0.6 meV per Np below parallel spins. The gap depends on the order: in r²SCAN and on the same k-points, another state, with a net moment of 1.0 μB per formula unit, has a gap that is 0.06 eV narrower."]}}